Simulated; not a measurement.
{"formula": "Cd2TeSe", "space_group": "P3m1", "property": "Raman spectrum", "method": {"name": "harmonic modes at Γ, from force constants by displacements in r²SCAN+rVV10, and Born charges and Raman tensors by perturbation theory in r²SCAN, with Placzek's formula for a powder's areas at 532 nm and 300 K, off resonance", "program": "The DFT code, with our own scripts for the modes, their symmetries and their areas", "known_error": "In our tests on 40 insulators, half of 110 measured Raman lines were met within 1.4%, and nine in ten within 7%."}, "notes": ["Strongest means of largest area. Widths aren't calculated, and a narrow line may stand taller.", "Only a few kinds of bond are examined in naming a mode's motion, so it may also stretch others.", "Stability away from Γ wasn't calculated.", "The values leave out spin–orbit coupling.", "The remaining notes are on the crystal's structure and ground state.", "Without spin–orbit coupling, a narrow gap in r²SCAN+rVV10 of a compound of Sb, Te, Hg or Tl can be too wide as well as too narrow.", "With spin–orbit coupling a gap in r²SCAN+rVV10 is usually too narrow, so it needn't be nearer the real one than the gap without."], "caution": "Some of these results are doubtful; see the notes after them.", "structure": {"cell": {"a": 4.459, "c": 7.303}, "sites": [["Cd", "1a", 0, 0, 0], ["Cd", "1b", "1/3", "2/3", 0.4678], ["Te", "1a", 0, 0, 0.613], ["Se", "1b", "1/3", "2/3", 0.1059]], "relaxed_in": "r²SCAN+rVV10", "starting_structure": "a calculated one from the Materials Project"}, "values": {"lines_allowed_by_symmetry": 6, "strongest_line_cm-1": null, "strongest_line_percent_of_area": null, "strongest_line_efficiency_1e-9_per_cm_per_sr": null, "total_efficiency_1e-9_per_cm_per_sr": null, "lines": [{"frequency_cm-1": 28, "symmetry": "E", "area_percent_of_strongest": null, "kinetic_energy_and_motion": "Cd 60%, Te 21%, Se 19%"}, {"frequency_cm-1": 115, "symmetry": "A1", "area_percent_of_strongest": null, "kinetic_energy_and_motion": "Cd 79%, Se 15%"}, {"frequency_cm-1": 143, "symmetry": "A1", "area_percent_of_strongest": null, "kinetic_energy_and_motion": "Te 61%, Cd 39%; stretches Cd–Te"}, {"frequency_cm-1": 150, "symmetry": "E", "area_percent_of_strongest": null, "kinetic_energy_and_motion": "Cd 51%, Te 48%; stretches Cd–Te"}, {"frequency_cm-1": 157, "symmetry": "E", "area_percent_of_strongest": null, "kinetic_energy_and_motion": "Se 62%, Cd 37%; stretches Cd–Se"}, {"frequency_cm-1": 177, "symmetry": "A1", "area_percent_of_strongest": null, "kinetic_energy_and_motion": "Se 67%, Cd 29%; stretches Cd–Se"}], "optical_modes_by_where_symmetry_allows_them": {"Raman and infrared": "3A1 + 3E"}, "mean_electronic_permittivity": 7.01}, "ground_state": {"method": "r²SCAN+rVV10", "program": "dft", "energy_above_hull_meV_per_atom": 21, "magnetic_order": "none"}, "notes_on_the_results": {"notes": ["In r²SCAN+rVV10 the least direct gap is only 0.64 eV, under our limit of 0.7 eV, below which a response of third order depends strongly on the gap, and may not be converged. So the lines' areas are unsettled, and nothing that rests on them counts as a value.", "Its lines under 50 cm⁻¹ aren't counted among the strongest, in the shares or in the efficiencies. They lie close to the laser's own line, and their areas go nearly as the inverse square of an unsure frequency. As calculated, and in percent of the strongest line above 50 cm⁻¹, the area is 2 at 28 cm⁻¹.", "By the unsettled areas, the line of largest area above 50 cm⁻¹, at 115 cm⁻¹ and of symmetry A1, has an efficiency of 1057 × 10⁻⁹ per cm and steradian, and 86% of the area of all the transverse lines above 50 cm⁻¹. Together, they have 1227 × 10⁻⁹ per cm and steradian.", "In the vibration at 115 cm⁻¹, with the largest move of an atom taken as 0.1 Å, the first-order changes of length include +0.02 to +0.05 Å for Cd–Se (2.64 to 2.69 Å long, and changing most at 2.69) and −0.07 to −0.05 Å for Cd–Te (2.78 to 2.83 Å long, and changing most at 2.83).", "With a least direct gap of only 0.64 eV in r²SCAN+rVV10, the Raman strengths are rough, and in our test a gap of 1.2 eV gave ZnO the wrong strongest line. They grow fast as a gap narrows, so any error in the gap shows in them, and a laser of 2.33 eV that is near the real gap, or above it, gives other strengths, by resonance.", "Polar modes are given at their transverse frequencies, with only the Raman area that is scattered within about 15 cm⁻¹ of those. Their longitudinal and oblique waves scatter at other frequencies, up to 196 cm⁻¹, and are left out of the lines, the total and the shares.", "The remaining notes are on the crystal's structure and ground state.", "Another structure of this formula, one from the Materials Project in space group P-4m2, lies 6 meV per atom below the crystal."]}, "run_times": {"this_property": ["r²SCAN+rVV10 finite-difference Γ-point phonons with their ground state (4 atoms, 375 k-points): 35 s on 16 vCPUs (AMD EPYC).", "r²SCAN DFPT permittivity and Born charges with their ground state (4 atoms, 375 k-points, further k-points of its own for the field's response): 22 s on 16 vCPUs (AMD EPYC).", "r²SCAN DFPT Raman tensors and χ⁽²⁾ with their ground state (4 atoms, 100 k-points, 486-point k-mesh for the density and further k-points of its own for the field's response): 3.3 min on 16 vCPUs (AMD EPYC).", "Together these used 68 vCPU-minutes."]}}